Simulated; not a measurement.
{"material": "amorphous SiO₂/largely crystalline HfO₂ with an oxide layer of 75% V and 25% W", "family": "dipole layers between amorphous silica and largely crystalline hafnia", "design": {"dopant": "W", "codopant": "V", "share": 75}, "added_cations_1e14_per_cm2": {"V": 5.44, "W": 1.81}, "method": "Learned potentials made this structure. NEP89 quenched the two films, and PET-MAD relaxed them, and then, with every mass set to 25 u, melted the middle of the stack at 5000 K, held it at 3200 K for 4.5 ps, cooled it to 1400 K in 9 ps and then to 100 K, and relaxed it. r²SCAN at 500 eV (PAW, Γ point, dipole correction) then relaxed it for up to 12 steps, towards 0.12 eV/Å. Atoms tagged 0 stayed where the potentials put them, and those tagged 2 moved as one body. The undoped stacks' and crystalline oxides' values were calculated beforehand in the DFT code, with the same PAW files. A threshold shift is the vacuum step of a blank, which is the same stack with a layer of HfO₂, less this stack's.", "check_against_measurements": "This method missed its check: for six elements, differences between mean shifts were 0.32 V off, where 0.25 was allowed and predicting no change gives 0.44. That supports a large change's direction, and not its size. The other quantities are unchecked. No measured shift was compared for V. No measured shift was compared for W.", "limits": "There is no silicon channel, gate metal or fixed charge, and the layer was put at the interface by hand. The potentials have no explicit long-range electrostatics. PET-MAD's energies favour large dipoles more than r²SCAN's do, so it probably exaggerates differences between layers. The slab's free faces can set its gap. The melt's height is fixed by an assumed volume for each oxide, which the added thickness mostly repeats.", "note": "This is one small glass. Its step scatters from glass to glass by 0.6 to 1.2 V, depending on the layer, so only the mean of many is a prediction. A state's shares are as the DFT code divides it among the atoms, and another division would give other shares.", "zero_of_the_shifts": "The blank only adds HfO₂ to HfO₂, which should shift nothing, yet its vacuum step lies 0.26 ± 0.05 V from that of the stack with no layer, for an unknown cause. So the zero of these shifts is unsure by about that much, and those from the blank were mostly more negative than the measured ones. This layer's mean shift is negative from the blank and positive from the stack with no layer, so the calculation doesn't show which way it moves a threshold.", "threshold_shift_of_all_cells_V": {"mean": -0.19, "standard_error": 0.072, "cells": 119, "mean_from_the_stack_with_no_layer": 0.081}, "r2SCAN": {"vacuum_step_hafnia_less_silica_eV": -2.156, "slab_gap_eV": 1.634, "highest_filled_state_shares": {"O": 0.95, "Si": 0.01, "Hf": 0.02, "V": 0.02, "W": 0.0}, "lowest_empty_state_shares": {"O": 0.23, "Si": 0.0, "Hf": 0.01, "V": 0.75, "W": 0.01}, "threshold_shift_V": 0.597, "largest_force_left_eV_per_angstrom": 0.388, "dopants": {"V": {"effective_coordination_number": 3.92, "oxygen_bond_angstrom": 1.73, "share_of_its_oxygens_on_Si": 0.09, "share_of_its_oxygens_on_Hf": 0.41}, "W": {"effective_coordination_number": 4.29, "oxygen_bond_angstrom": 1.821, "share_of_its_oxygens_on_Si": 0.0, "share_of_its_oxygens_on_Hf": 0.5}}, "Si_O_Si_bridges": 47, "oxygens_on_one_Si": 2, "O_O_bonds": 0}, "structure_from_the_learned_potentials": {"cell_angstrom": [10.5, 10.5, 30.0], "elements": "O O Si O O O O Si Si O O Si O O O Si O O Si Si Si O O Si O O O Si O O Si Si O O O O O Si Si O O O Si Si O O Si O O Si O O O O O O O O O Si O Si Si O O O O Si Si O O Si O Hf O Hf O Hf Hf O O Hf Hf O O O O Hf O O O O O O O Hf O Hf O Hf O Hf O O Hf O O Hf O O O Hf O Hf O O O O O Hf O O O Hf O O O O Hf Hf O Hf Hf Hf O O O Hf O O O O O Hf O O O O O V O O W V O O O O V V O W O O V O O O O O V O O", "tags": "01110100010100111001001000001100110001001010111011101010000110101111011111221112112122221122211211111212211122222222111112111212122112122221122211111111111111111111111111111", "positions_angstrom": [[2.293, 9.936, 7.078], [7.951, 0.492, 9.724], [5.198, 7.444, 11.925], [3.096, 4.948, 10.899], [10.026, 10.475, 7.283], [9.462, 6.3, 12.132], [7.614, 9.796, 5.974], [3.198, 8.731, 6.483], [0.568, 2.601, 8.551], [3.823, 1.003, 12.402], [9.346, 1.275, 5.186], [3.371, 9.947, 12.426], [1.461, 1.271, 8.559], [9.196, 4.045, 5.317], [5.583, 2.841, 11.965], [6.384, 5.951, 9.644], [6.764, 7.391, 12.462], [6.15, 9.936, 8.13], [1.002, 10.329, 7.977], [6.878, 3.634, 11.429], [3.392, 6.002, 7.36], [3.493, 7.612, 7.636], [7.335, 4.857, 12.374], [0.441, 7.893, 5.683], [5.853, 1.203, 6.168], [0.282, 7.858, 7.325], [1.754, 5.787, 7.426], [6.083, 5.442, 6.625], [7.791, 6.485, 10.248], [5.411, 0.557, 10.521], [0.398, 6.431, 8.135], [9.341, 2.633, 6.107], [6.387, 4.36, 10.032], [3.72, 2.581, 10.106], [2.081, 8.043, 5.411], [0.166, 2.857, 7.009], [4.703, 9.292, 6.002], [3.083, 3.994, 9.612], [6.062, 10.117, 6.513], [10.09, 9.16, 5.102], [7.362, 1.481, 16.948], [6.029, 2.026, 8.629], [2.856, 5.624, 12.353], [9.2, 10.286, 5.878], [0.788, 9.477, 9.325], [1.54, 3.738, 9.161], [0.577, 9.836, 10.885], [9.614, 5.577, 7.539], [10.13, 0.637, 11.167], [4.602, 1.792, 11.227], [9.725, 2.51, 9.415], [6.267, 6.156, 8.068], [4.184, 6.481, 12.74], [4.55, 5.86, 6.158], [2.044, 9.942, 11.524], [10.116, 6.56, 5.171], [7.469, 5.895, 5.852], [5.995, 3.833, 6.629], [8.076, 2.392, 7.086], [6.401, 0.572, 9.265], [4.531, 8.921, 11.944], [9.087, 5.544, 5.963], [8.972, 1.531, 10.448], [3.85, 4.76, 8.329], [10.365, 8.535, 11.492], [1.577, 6.612, 12.118], [5.247, 6.846, 10.394], [0.211, 6.967, 11.341], [6.465, 2.39, 7.111], [8.083, 2.543, 11.341], [0.372, 6.549, 9.741], [7.874, 6.315, 11.88], [8.146, 7.269, 18.989], [8.155, 0.688, 20.712], [4.639, 0.538, 22.889], [8.131, 1.8, 24.468], [9.734, 7.132, 21.015], [1.04, 5.97, 20.779], [2.771, 3.372, 18.829], [6.377, 2.951, 24.896], [2.014, 7.733, 15.952], [5.832, 8.39, 19.361], [9.877, 4.386, 23.365], [0.724, 2.352, 18.308], [4.638, 5.788, 22.883], [9.884, 0.51, 24.842], [1.128, 0.544, 22.884], [4.633, 7.048, 24.465], [9.91, 9.843, 21.16], [10.324, 7.952, 17.454], [9.887, 8.201, 24.895], [8.134, 8.516, 23.081], [4.636, 8.515, 23.076], [6.412, 9.842, 21.01], [1.464, 10.404, 16.059], [4.632, 1.8, 24.468], [6.432, 4.571, 21.189], [4.663, 5.795, 20.775], [8.183, 2.2, 19.312], [6.415, 3.289, 19.504], [4.495, 9.975, 19.166], [1.129, 1.801, 24.466], [3.107, 3.998, 17.074], [1.128, 3.268, 23.075], [1.13, 7.051, 24.461], [2.896, 9.986, 21.319], [4.234, 7.304, 19.646], [9.857, 3.368, 19.566], [6.388, 0.51, 24.839], [4.631, 3.262, 23.073], [2.88, 5.758, 24.827], [9.884, 9.638, 23.368], [8.127, 5.794, 22.884], [2.88, 4.381, 23.362], [8.129, 3.267, 23.077], [1.123, 5.791, 22.881], [6.349, 1.872, 20.997], [2.831, 5.039, 21.282], [6.371, 7.105, 20.908], [8.073, 6.068, 20.788], [1.281, 7.568, 19.735], [2.881, 8.198, 24.893], [2.8, 1.9, 20.423], [4.607, 0.722, 20.727], [7.03, 3.039, 14.808], [6.382, 5.758, 24.841], [9.839, 4.608, 21.207], [6.381, 8.2, 24.898], [9.996, 8.419, 19.421], [6.387, 9.634, 23.37], [8.139, 0.543, 22.886], [1.262, 0.578, 20.823], [7.643, 5.802, 17.487], [6.38, 4.385, 23.367], [5.997, 7.183, 17.559], [9.879, 2.952, 24.895], [2.881, 0.509, 24.835], [8.133, 7.048, 24.469], [2.88, 2.95, 24.893], [1.129, 4.55, 19.307], [5.379, 8.433, 14.878], [1.133, 8.518, 23.071], [9.878, 5.76, 24.837], [2.884, 9.634, 23.368], [2.6, 4.572, 13.532], [4.609, 3.869, 15.091], [3.851, 9.586, 16.747], [5.031, 1.428, 16.226], [6.495, 4.09, 17.348], [2.624, 9.242, 15.61], [10.123, 1.884, 20.857], [8.125, 4.682, 19.244], [6.603, 8.259, 16.046], [8.004, 0.058, 17.227], [7.983, 9.524, 15.747], [1.371, 5.239, 15.749], [7.528, 6.762, 15.646], [8.477, 10.067, 18.976], [4.377, 0.639, 17.586], [2.678, 4.006, 15.279], [2.83, 1.332, 17.737], [0.276, 6.644, 16.184], [9.52, 5.464, 16.965], [5.07, 1.822, 18.828], [0.837, 0.762, 17.535], [10.058, 7.179, 14.751], [2.946, 9.524, 13.938], [0.847, 10.23, 18.918], [4.55, 4.28, 19.434], [6.396, 9.599, 17.561], [5.88, 3.092, 15.882], [2.02, 2.573, 15.188], [9.779, 0.653, 16.988]]}, "structure_after_r2SCAN": {"cell_angstrom": [10.5, 10.5, 30.0], "elements": "O O Si O O O O Si Si O O Si O O O Si O O Si Si Si O O Si O O O Si O O Si Si O O O O O Si Si O O O Si Si O O Si O O Si O O O O O O O O O Si O Si Si O O O O Si Si O O Si O Hf O Hf O Hf Hf O O Hf Hf O O O O Hf O O O O O O O Hf O Hf O Hf O Hf O O Hf O O Hf O O O Hf O Hf O O O O O Hf O O O Hf O O O O Hf Hf O Hf Hf Hf O O O Hf O O O O O Hf O O O O O V O O W V O O O O V V O W O O V O O O O O V O O", "tags": "01110100010100111001001000001100110001001010111011101010000110101111011111221112112122221122211211111212211122222222111112111212122112122221122211111111111111111111111111111", "positions_angstrom": [[2.293, 9.936, 7.078], [7.938, 0.495, 9.729], [5.155, 7.437, 11.915], [3.074, 4.93, 10.91], [10.026, 10.475, 7.283], [9.426, 6.281, 12.131], [7.614, 9.796, 5.974], [3.198, 8.731, 6.483], [0.568, 2.601, 8.551], [3.781, 1.013, 12.364], [9.346, 1.275, 5.186], [3.33, 9.965, 12.408], [1.461, 1.271, 8.559], [9.196, 4.045, 5.317], [5.57, 2.824, 11.95], [6.361, 5.962, 9.645], [6.704, 7.377, 12.496], [6.15, 9.936, 8.13], [1.002, 10.329, 7.977], [6.858, 3.636, 11.423], [3.392, 6.002, 7.36], [3.493, 7.612, 7.636], [7.296, 4.851, 12.391], [0.441, 7.893, 5.683], [5.853, 1.203, 6.168], [0.282, 7.858, 7.325], [1.754, 5.787, 7.426], [6.083, 5.442, 6.625], [7.75, 6.505, 10.279], [5.39, 0.541, 10.507], [0.398, 6.431, 8.135], [9.341, 2.633, 6.107], [6.364, 4.374, 10.036], [3.712, 2.579, 10.083], [2.081, 8.043, 5.411], [0.166, 2.857, 7.009], [4.703, 9.292, 6.002], [3.073, 3.994, 9.605], [6.062, 10.117, 6.513], [10.09, 9.16, 5.102], [7.172, 1.038, 17.054], [6.029, 2.026, 8.629], [2.81, 5.629, 12.344], [9.2, 10.286, 5.878], [0.789, 9.475, 9.324], [1.531, 3.742, 9.165], [0.532, 9.82, 10.876], [9.614, 5.577, 7.539], [10.101, 0.625, 11.171], [4.589, 1.788, 11.197], [9.726, 2.502, 9.417], [6.267, 6.156, 8.068], [4.144, 6.472, 12.724], [4.55, 5.86, 6.158], [1.992, 9.9, 11.544], [10.116, 6.56, 5.171], [7.469, 5.895, 5.852], [5.995, 3.833, 6.629], [8.076, 2.392, 7.086], [6.393, 0.572, 9.26], [4.492, 8.92, 11.988], [9.087, 5.544, 5.963], [8.958, 1.536, 10.446], [3.85, 4.76, 8.329], [10.306, 8.519, 11.47], [1.533, 6.614, 12.113], [5.216, 6.867, 10.381], [0.164, 6.952, 11.329], [6.465, 2.39, 7.111], [8.075, 2.561, 11.333], [0.348, 6.532, 9.742], [7.834, 6.312, 11.906], [8.175, 6.844, 19.016], [7.888, 0.358, 20.764], [4.408, 0.276, 22.955], [7.9, 1.537, 24.534], [9.575, 6.848, 21.152], [0.809, 5.558, 20.813], [2.784, 3.222, 18.917], [6.146, 2.688, 24.962], [1.581, 7.785, 15.607], [5.594, 8.249, 19.523], [9.646, 4.123, 23.431], [-0.064, 1.972, 17.95], [4.407, 5.525, 22.949], [9.653, 0.247, 24.908], [0.896, 0.281, 22.95], [4.402, 6.785, 24.531], [9.672, 9.547, 21.217], [10.145, 7.719, 17.46], [9.655, 7.938, 24.96], [7.903, 8.253, 23.147], [4.405, 8.252, 23.142], [6.189, 9.549, 21.154], [1.264, 10.459, 15.956], [4.401, 1.537, 24.534], [6.208, 4.313, 21.282], [4.474, 5.658, 20.861], [7.865, 1.865, 19.407], [6.164, 3.025, 19.617], [4.331, 9.928, 19.259], [0.897, 1.538, 24.532], [2.841, 3.802, 17.133], [0.897, 3.005, 23.141], [0.899, 6.788, 24.527], [2.659, 9.739, 21.374], [3.967, 7.281, 19.92], [9.575, 3.029, 19.556], [6.156, 0.247, 24.905], [4.4, 2.999, 23.139], [2.649, 5.496, 24.893], [9.653, 9.375, 23.434], [7.896, 5.531, 22.95], [2.648, 4.118, 23.428], [7.897, 3.004, 23.143], [0.891, 5.528, 22.947], [6.062, 1.588, 21.07], [2.645, 4.745, 21.296], [6.243, 6.836, 20.878], [7.934, 5.766, 20.838], [1.037, 7.087, 19.665], [2.65, 7.935, 24.959], [2.456, 1.701, 20.581], [4.242, 0.613, 20.86], [6.729, 2.589, 14.88], [6.15, 5.496, 24.907], [9.59, 4.298, 21.247], [6.15, 7.937, 24.964], [9.816, 8.078, 19.488], [6.156, 9.371, 23.436], [7.908, 0.28, 22.952], [0.992, 0.291, 20.877], [7.425, 5.453, 17.549], [6.148, 4.122, 23.433], [5.83, 6.813, 17.835], [9.648, 2.689, 24.96], [2.65, 0.246, 24.901], [7.902, 6.785, 24.535], [2.649, 2.687, 24.959], [0.897, 4.045, 19.382], [4.673, 7.918, 15.238], [0.902, 8.255, 23.137], [9.646, 5.497, 24.903], [2.653, 9.371, 23.434], [2.528, 4.622, 13.561], [4.425, 3.73, 15.138], [3.406, 9.453, 16.949], [4.71, 1.257, 16.452], [6.304, 3.723, 17.398], [2.378, 9.218, 15.526], [9.88, 1.582, 20.849], [7.891, 4.339, 19.297], [6.121, 7.812, 16.163], [7.671, -0.441, 17.246], [7.4, 9.086, 15.692], [1.236, 5.214, 15.772], [7.006, 6.305, 15.701], [8.097, 9.673, 19.058], [3.928, 0.441, 17.73], [2.524, 3.961, 15.266], [2.404, 1.172, 17.921], [-0.042, 6.462, 16.153], [9.291, 5.221, 16.93], [4.543, 1.849, 19.028], [0.398, 0.426, 17.484], [9.586, 6.936, 14.779], [2.92, 9.64, 13.96], [0.557, 9.98, 18.969], [4.453, 4.318, 19.395], [6.036, 9.18, 17.631], [5.597, 2.826, 15.95], [1.828, 2.577, 15.044], [9.458, -0.209, 16.904]]}, "run_times": ["melt and quench of 2 cells with the learned potential PET-MAD, 64 runs (173 atoms): 3,516 to 6,441 s each on 4 vCPUs (AMD EPYC).", "r²SCAN relaxation, 128 runs (173 atoms): 107 to 1,546 s each on 16 vCPUs (AMD EPYC, Intel Xeon).", "HSE06 single point, 4 runs (173 atoms): 647 to 3,188 s each on 16 vCPUs (AMD EPYC, Intel Xeon)."]}